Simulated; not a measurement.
{"material": "amorphous C₅₈H₄₂ at 2.461 g/cm³", "nominal_atomic_percent": {"C": 58.0, "H": 42.0}, "how_its_cells_were_made": "Learned potentials (NEPs) cooled 6 melts of about 143 atoms (starting temperature 4000 K) at 8.8 K/ps, at the stated density. Of several coolings of each, the amorphous one of lowest energy was annealed by the learned potential PET-MAD. The amorphous ones were 5 from NEP89. VASP, in r²SCAN+rVV10 without spin, then relaxed each glass's atoms at 0 K. Springs hindered gas molecules from forming while it was hot. The density is an input. So fast a quench leaves far more dangling bonds than a real film has, and the composition may really crystallise or unmix.", "remarks": ["Some of these results are doubtful; see the notes after them."], "cell": "Number 2 of 5. One cell's values scatter about the glass's.", "atoms_in_the_cell": {"C": 83, "H": 60}, "structure": {"method": "A learned potential's quench, last relaxed in r²SCAN+rVV10 by our DFT code.", "cubic_cell_side_angstrom": 8.936, "positions_angstrom": {"C": [[0.12, 1.78, 3.93], [6.89, 5.39, 2.72], [7.23, 5.37, 1.33], [2.35, 8.46, 6.33], [8.14, 8.87, 5.41], [6.34, 4.9, 5.26], [8.51, 5.03, 1.16], [8.61, 4.05, 6.43], [5.2, 2.99, 4.05], [7.0, 5.47, 7.91], [8.54, 6.62, 6.36], [0.86, 5.63, 3.33], [0.13, 4.64, 2.52], [2.24, 3.72, 1.66], [1.44, 0.71, 1.21], [5.47, 5.42, 3.15], [0.86, 7.92, 2.77], [1.71, 8.68, 7.61], [5.25, 0.12, 8.28], [1.79, 8.47, 3.96], [1.38, 4.41, 8.56], [3.61, 0.44, 2.57], [3.65, 5.17, 8.88], [7.7, 6.8, 7.58], [4.56, 8.48, 7.29], [3.34, 2.81, 1.89], [7.35, 2.96, 8.2], [0.03, 7.82, 5.73], [8.74, 5.33, 5.64], [1.49, 3.74, 4.86], [0.09, 4.6, 8.83], [6.0, 2.04, 4.88], [0.9, 1.74, 6.29], [8.41, 1.04, 2.77], [8.73, 1.31, 5.32], [4.82, 5.76, 0.76], [0.98, 1.54, 0.02], [3.68, 8.85, 6.16], [7.82, 4.39, 3.37], [8.0, 4.27, 7.82], [3.3, 7.63, 0.9], [0.88, 2.88, 3.75], [3.33, 8.5, 3.76], [3.25, 1.85, 3.02], [3.32, 6.19, 4.74], [4.72, 7.26, 1.05], [0.02, 6.85, 3.38], [1.51, 7.81, 5.29], [8.54, 7.58, 8.67], [6.48, 7.35, 4.11], [2.01, 6.33, 5.34], [0.98, 3.29, 6.28], [6.82, 8.49, 1.28], [4.63, 7.03, 7.07], [2.96, 3.81, 4.45], [5.62, 0.57, 4.53], [3.93, 7.14, 4.0], [0.75, 0.93, 7.6], [6.24, 5.3, 0.29], [5.43, 1.55, 8.65], [0.94, 3.42, 2.35], [1.06, 5.23, 4.78], [3.75, 2.56, 4.23], [3.08, 2.84, 7.44], [5.99, 2.62, 7.67], [5.87, 1.89, 6.38], [2.42, 4.55, 0.59], [3.91, 4.85, 5.02], [5.31, 6.82, 3.7], [5.59, 2.79, 2.6], [4.2, 0.09, 4.89], [4.58, 5.03, 2.06], [5.25, 4.52, 4.36], [1.96, 3.83, 7.28], [7.65, 5.23, 4.61], [5.77, 8.06, 0.33], [8.2, 8.32, 0.82], [6.67, 8.5, 5.06], [2.88, 0.09, 1.28], [1.04, 7.49, 8.36], [7.53, 6.44, 3.64], [0.25, 0.02, 1.87], [4.64, 3.54, 1.77]], "H": [[5.35, 3.5, 7.69], [4.93, 3.44, 0.74], [1.5, 7.38, 2.11], [2.53, 0.08, 8.22], [6.26, 8.16, 6.0], [6.26, 5.32, 7.17], [6.43, 4.13, 5.99], [8.68, 0.54, 7.59], [6.72, 7.92, 2.2], [5.15, 6.46, 7.79], [7.0, 2.15, 4.53], [2.21, 1.75, 3.26], [1.51, 0.56, 4.1], [3.58, 5.32, 2.36], [3.64, 6.63, 6.96], [2.75, 6.84, 1.41], [0.11, 7.14, 4.39], [1.66, 2.36, 8.89], [2.83, 4.23, 3.45], [6.49, 1.02, 6.59], [4.98, 7.36, 2.09], [0.35, 2.79, 1.71], [6.05, 5.81, 5.74], [1.84, 1.44, 5.84], [5.52, 1.75, 2.34], [3.29, 2.18, 1.01], [3.66, 1.96, 5.12], [1.83, 5.85, 2.91], [7.99, 2.15, 7.89], [3.84, 3.06, 6.71], [7.9, 3.44, 5.89], [4.1, 4.56, 8.11], [7.94, 1.92, 5.72], [4.87, 1.52, 6.46], [2.42, 4.68, 6.82], [7.62, 0.47, 3.22], [4.06, 4.74, 6.1], [7.58, 3.36, 3.47], [1.49, 7.39, 0.38], [1.24, 6.56, 7.86], [7.32, 2.91, 0.36], [3.41, 0.67, 0.53], [6.94, 7.5, 7.26], [3.17, 5.95, 8.31], [6.65, 0.57, 1.6], [2.81, 1.81, 7.3], [2.05, 6.13, 6.41], [6.26, 7.32, 8.69], [6.08, 1.57, 0.57], [1.59, 1.5, 1.9], [7.92, 1.77, 2.12], [6.06, 4.24, 0.25], [4.65, 0.34, 2.29], [5.07, 6.87, 6.1], [6.59, 3.07, 2.35], [3.12, 7.51, 8.78], [5.71, 0.49, 3.46], [4.49, 1.88, 0.09], [3.52, 2.93, 8.4], [0.06, 1.97, 0.36]]}}, "density": {"method": "It's an input.", "g_per_cm3": 2.46}, "pressure": {"method": "The static pressure at that density, in r²SCAN+rVV10 by our DFT code.", "known_error": "It was within 1.5 GPa of VASP's in 19 films. It depends on the quench, and isn't a prediction of a deposited film's stress.", "caution": "Some of these results are doubtful; see the notes after them.", "gpa": 25.8, "notes_on_the_results": {"caution": ["At this density the quenched network is strongly compressed, so the values below aren't those of a film that is free of stress."]}}, "thermal_conductivity": {"method": "Calculated by the harmonic theory of Allen and Feldman, in r²SCAN+rVV10 without spin, by our plane-wave PAW DFT code. That relaxed the cell's atoms again at its volume, to 0.003 eV/Å, and found its force constants by perturbation theory, at 500 eV and the k-point (¼, ¼, ¼). They were interpolated to 4×4×4 wavevectors. The long-ranged forces of the Born charges are left out in this cell, where the filled and empty levels at that k-point, which may be a defect's, lie within 0.5 eV, and the levels there are smeared by 0.05 eV. A mode's diffusivity sums its couplings to the others by the heat flux, and we gave that sum's delta function a Gaussian's standard deviation of 2.7 meV, which is four spacings of the lower half of the modes. The modes have Bose–Einstein statistics, and the structure is frozen at every temperature. Anharmonicity, the long free paths of sound waves, any electrons' heat and a film's interfaces are left out.", "known_error": "It failed its check, and can read far too low. For 17 films of silicon nitride, silicon and carbon at room temperature, it gave a median 0.7 of the measured value, and 0.4 to 1.0 for eight in ten. It told them apart no better than one constant does. Hydrogenated silicon came out at a third of the measured value, and a bulk diamond-like carbon at under a tenth. Three carbon films read 0.8 to 1.5 at room temperature, and 0.4 to 0.9 at 100 K.", "cautions": ["Some of these results are doubtful; see the notes after them."], "at_300_k_w_per_m_k": 1.69, "along_x_y_and_z_at_300_k_w_per_m_k": [1.81, 1.62, 1.63], "by_temperature_w_per_m_k": {"100 K": 0.435, "150 K": 0.795, "200 K": 1.13, "250 K": 1.43, "300 K": 1.69, "400 K": 2.08, "500 K": 2.36, "600 K": 2.55}, "notes_on_the_results": {"cautions": ["In this cell, halving or doubling the Gaussian changes the value at 300 K by 13%.", "In this cell, halving or doubling the Gaussian changes the value at 100 K by 35%."]}}, "notes_on_the_results": {"remarks": ["1 of the 6 melts ended with crystallites or stacked layers, and is left out."]}, "run_times": ["r²SCAN+rVV10 relaxation, perturbation theory and Allen–Feldman sums in our DFT code (143 atoms): 422 s on 16 vCPUs (AMD EPYC)."]}